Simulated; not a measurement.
{"property": "migration barrier, by several methods", "host": "Y2O3", "host_structure": "bixbyite", "defect": "interstitial Li", "charge": 1, "unpaired_electrons": 0, "definition": "The highest point of the lowest path that was found on which the guest can travel without end in at least one direction, counted from the defect's lowest form (a form is a relaxed local minimum), at a fixed charge and spin. As for diffusion in equilibrium, the path needn't pass through that form, though a guest that starts there has to get out of it first. The guest may take a host atom's site while that atom stays beside it (within 3.3 Å for the lowest form, unless the path has a lower one, and about 4.7 Å on the way, or 0.3 Å more in the larger cell). It leaves out the energy to form the defect, and any trapping at others. That path is r²SCAN's, for travel in all three dimensions. Only this charge was tried. It needn't be the stable one at a given Fermi level.", "in_every_method": "The structures are r²SCAN's, in fixed supercells on the host's r²SCAN lattice, and the other methods' values are at those. A method shares the doubts of those that it builds on. There is no zero-point, thermal or spin–orbit term, and the two functionals have no added dispersion term. The values are for supercells with no spin polarisation, and a state with opposite moments on two parts of the defect can be lower. A charged cell has a uniform background, and no correction, which would nearly cancel in a barrier.", "check_against_measurements": "The only measured barriers of interstitials in oxides were of H, Li and He in TiO₂, SnO₂ and In₂O₃. The methods agreed far better with each other than with those. The search can miss a lower form or path, which no later method would mend, and a measured barrier can include trapping or be along a harder direction.", "methods": [{"method": "r²SCAN", "program": "dft", "how": "Plane-wave PAW DFT, on the host's r²SCAN lattice, with the supercell fixed and all atoms free. Forms were relaxed from many starts and joined by climbing-image elastic bands, in r²SCAN at 420 eV, in 80 sites with one mean-value k-point. The search then went on from its low forms and hops in 320 sites with the Γ point. In all it took 64 relaxations and 15 bands in r²SCAN. r²SCAN's barrier is from single points on the deciding structures, at 520 eV with one mean-value k-point. Those runs were made earlier, and aren't among the times below.", "known_error": "It missed 5 measured barriers in oxides by 0.42 eV on average (at worst 1.16 too low).", "barrier_eV": 0.8}, {"method": "HSE06", "program": "dft", "how": "r²SCAN's value, plus the change from r²SCAN to HSE06 in self-consistent single points, in 80 sites at 520 eV with one mean-value k-point.", "known_error": "It missed 5 measured barriers in oxides by 0.44 eV on average (at worst 1.17 too low).", "barrier_eV": 0.87}, {"method": "RPA+ on r²SCAN's orbitals", "program": "dft", "how": "r²SCAN's value, plus the change from r²SCAN to exact exchange with random-phase correlation and a local short-range correction, evaluated once on r²SCAN's orbitals. That is for the whole cell of 80 sites at 500 eV, without the cores' correlation, at the one k-point (½, ½, 0).", "known_error": "It missed 5 measured barriers in oxides by 0.47 eV on average (at worst 1.16 too low). Another k-point moved its change by up to 0.24 eV in a test with a small gap, and by 0.03 or less in four others.", "barrier_eV": 0.8, "each_run_with_its_scf": ["17.5 minutes on 32 vCPUs, with 21 GiB", "16.6 minutes on 32 vCPUs, with 21 GiB"]}, {"method": "RPA+ on HSE06's orbitals", "program": "dft", "how": "HSE06's value, plus the change from HSE06 to exact exchange with random-phase correlation and a local short-range correction, evaluated once on HSE06's orbitals. That is for the whole cell of 80 sites at 500 eV, without the cores' correlation, at the one k-point (½, ½, 0).", "known_error": "It missed 5 measured barriers in oxides by 0.47 eV on average (at worst 1.16 too low). Other k-points moved its change by up to 0.05 eV in five hops in Si and Ge.", "barrier_eV": 0.81, "each_run_with_its_scf": ["19.9 minutes on 32 vCPUs, with 24 GiB", "19.7 minutes on 32 vCPUs, with 24 GiB"]}, {"method": "CCSD(T) embedded in RPA+", "program": "dft", "how": "The value in RPA+ on HSE06's orbitals, plus the change when coupled cluster with singles, doubles and perturbative triples replaces it for 50 electrons on and around 1 Li, 5 O and 1 Y, in the same cell and at the same k-point. It keeps about 8 to 11 virtual natural orbitals for each occupied one, with an MP2 correction for more. The rest of the crystal stays in RPA+.", "known_error": "It missed 5 measured barriers in oxides by 0.46 eV on average (at worst 1.13 too low). A larger region or more virtual orbitals moved it by up to 0.03 eV in five simple closed-shell hops.", "barrier_eV": 0.81, "each_run_with_its_scf_and_rpa": ["39.9 minutes on 32 vCPUs, with 32 GiB", "48.3 minutes on 32 vCPUs, with 32 GiB"]}], "warnings_in_those_runs": {"correlation_precision": "With these settings, the correlated method runs partly below double precision."}, "structures": {"about": "r²SCAN's places in the smaller cell, in Å, of the atoms near the change, at the minimum and then at the saddle, where like atoms are paired by nearness. The saddle needn't lie beside the minimum, so the arrows needn't show a single hop, and an atom's periodic image may be nearer to the guest than the place that is shown. A star marks CCSD(T)'s region.", "unit_cell_ang": [[10.609, 0.0, 0.0], [0.0, 10.609, 0.0], [0.0, 0.0, 10.609]], "supercell_ang": [[0.0, 10.609, 0.0], [10.609, 0.0, 0.0], [0.0, 0.0, -10.609]], "atoms": ["Li* 0.00 0.00 0.00 → 1.40 -1.19 -0.91", "O* 1.10 1.00 -1.06 → 1.23 0.90 -1.06", "O* -1.11 -1.00 -1.06 → -1.07 -1.06 -1.09", "O* 1.20 -1.36 1.20 → 1.31 -1.41 1.17", "O* 3.70 -1.35 -1.21 → 3.55 -1.33 -1.14", "O* -1.21 1.37 1.20 → -1.28 1.49 1.30", "Y* 2.76 0.06 0.31 → 2.87 0.22 0.49", "O 1.27 -3.82 -0.76 → 1.28 -3.73 -0.79", "O 1.61 -1.38 -3.56 → 1.58 -1.36 -3.46", "Y -0.01 0.00 2.67 → -0.01 0.01 2.56", "Y -0.37 -2.74 0.30 → -0.41 -2.72 0.34", "Y 0.00 0.01 -2.81 → -0.06 0.06 -2.79", "Y 2.65 -2.98 -2.37 → 2.70 -3.04 -2.43", "O 1.59 1.40 1.78 → 1.60 1.44 1.82", "O -1.60 -1.39 1.78 → -1.61 -1.39 1.78", "Y -2.76 -0.05 0.31 → -2.65 0.00 0.27", "Y 0.36 2.74 0.30 → 0.34 2.65 0.27"]}, "run_times": ["r²SCAN single point, in the DFT code, 2 runs (81 atoms): 7 s each on 16 vCPUs (AMD EPYC).", "HSE06 single point, in the DFT code, 2 runs (81 atoms): 49 s each on 16 vCPUs (AMD EPYC).", "RPA+ single point on r²SCAN's orbitals, in the DFT code, 2 runs (81 atoms): 994 to 1,049 s each on 32 vCPUs (AMD EPYC).", "RPA+ single point on HSE06's orbitals, in the DFT code, 2 runs (81 atoms): 1,182 to 1,194 s each on 32 vCPUs (AMD EPYC).", "CCSD(T) within RPA+ single point on HSE06's orbitals, in the DFT code, 2 runs (81 atoms): 2,397 to 2,901 s each on 32 vCPUs (AMD EPYC)."]}